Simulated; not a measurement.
{"formula": "Ca2Pt3GeSi4", "space_group": "P-4m2", "property": "electric field gradients and quadrupole couplings", "method": {"name": "r²SCAN", "program": "dft", "known_error": "These runs use's own PAW data, which differ from the ground state's."}, "notes": ["The gradients are for atoms at rest. Vzz is the tensor's principal value of largest size. A coupling is the size of eQVzz/h, for the isotope's tabulated quadrupole moment Q (Stone, IAEA, INDC(NDS)-0833, 2021). A site's number counts its element's sites in the structure's order.", "Spin–orbit coupling is left out, which can move the gradients at and beside Pt. In our tests it moved some heavy elements' by next to nothing, and Bi's in Bi₂Se₃ by over half."], "caution": "Some of these results are doubtful; see the notes after them.", "values": {"sites": {"Ca": {"Vzz_1e21_V_per_m2": 1.29, "asymmetry": 0.7, "isotope": "43Ca", "quadrupole_coupling_size_MHz": 1.28, "highest_NQR_line_MHz": 0.259}, "Pt1": {"Vzz_1e21_V_per_m2": -15.3, "asymmetry": 0.0, "Vzz_axis": "along c"}, "Pt2": {"Vzz_1e21_V_per_m2": -4.3, "asymmetry": 0.49, "Vzz_axis": "along c (towards a neighbouring Si)"}, "Ge": {"Vzz_1e21_V_per_m2": -14.1, "asymmetry": 0.0, "isotope": "73Ge", "quadrupole_coupling_size_MHz": 66.7, "highest_NQR_line_MHz": 11.1}, "Si1": {"Vzz_1e21_V_per_m2": -2.45, "asymmetry": 0.0}, "Si2": {"Vzz_1e21_V_per_m2": -2.23, "asymmetry": 0.0}, "Si3": {"Vzz_1e21_V_per_m2": 3.07, "asymmetry": 0.14}}}, "structure": {"cell": {"a": 4.205, "c": 10.007}, "sites": [["Ca", "2g", 0, 0.5, 0.2539], ["Pt", "1a", 0, 0, 0], ["Pt", "2g", 0, 0.5, 0.6227], ["Ge", "1b", 0.5, 0.5, 0], ["Si", "1c", 0.5, 0.5, 0.5], ["Si", "1d", 0, 0, 0.5], ["Si", "2g", 0, 0.5, 0.8602]], "relaxed_in": "r²SCAN", "starting_structure": "a calculated one from the Alexandria database"}, "ground_state": {"method": "r²SCAN", "program": "dft", "energy_above_hull_meV_per_atom": 47, "magnetic_order": "none"}, "notes_on_the_results": {"notes": ["At Pt2, a coarser mesh of k-points changes the gradient by 6%.", "By Löwdin's projections in the DFT code, Pt1's d orbitals hold 9.02 electrons, and dxy + dx²−y² − (dxz + dyz)/2 − dz² is −0.01, with z along the axis of Vzz; Pt2's d orbitals hold 8.95 electrons, and dxy + dx²−y² − (dxz + dyz)/2 − dz² is −0.04, with z along the axis of Vzz. These counts move charge from anions to cations, so they compare only between sites with like neighbours, and to about 0.03 electron. A positive imbalance makes Vzz more positive, but uneven p orbitals, which aren't counted, often outweigh it.", "The gradient at Pt1 and Pt2 is what is left of large parts that cancel.", "At Ca, Ge, Si1, Si2 and Si3, a coarser mesh of k-points may change the gradient by up to a quarter, or by 0.04 × 10²¹ V/m² where it is small.", "We haven't compared a gradient at Pt1 and Pt2 with measurement, so the known error doesn't cover it."]}, "run_times": {"this_property": ["r²SCAN single point with electric field gradients (10 atoms, 2,250 k-points): 2.1 min on 4 vCPUs (Intel Xeon).", "r²SCAN single point with electric field gradients on a coarser k-mesh as a check (10 atoms, 1,024 k-points): 35 s on 4 vCPUs (Intel Xeon).", "r²SCAN single point (10 atoms, 486 k-points): 32 s on 4 vCPUs (AMD EPYC).", "Together these used 13 vCPU-minutes."]}}